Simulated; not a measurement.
{"film": "amorphous Ga₂O₃", "guest": "In", "charge": "+3", "method": "Plane-wave PAW DFT in our DFT code, at Γ, in fixed periodic cells with one added atom of the guest. Many starts were proposed by a learned potential, and r²SCAN found every structure here, with a cutoff of 330 eV, coarse grids and a held total spin. Energies are single points at those structures, with a free spin and the program's search for lower electronic states, in r²SCAN, r²SCAN+rVV10 and PBEsol at 570 eV, and in HSE06 and DD-PBE0 at 510 eV. (The cutoffs are smooth, and the program's warnings quote their upper ends, 10% higher.) Another method may prefer another site, spin or path than r²SCAN's. DD-PBE0 is PBE0 with 1/ε∞ of exact exchange, here 0.29. A full shell with a wide gap was tested for a magnetic state only in r²SCAN. There is no spin–orbit coupling, and no thermal or zero-point term. A cell's highest filled and lowest empty Kohn–Sham levels are given where they lie at the guest, shifted for its images, which can put them outside the gap.", "cells": "The film is modelled by 6 periodic cells, with no surface, which were chosen from 8 for a low energy and a wide gap. First the learned potential PET-MAD-S 1.6 quenched them from the melt at a median rate of about 50 K/ps, with springs to keep hot anions from pairing. r²SCAN, in an earlier build of our DFT code, then aged each by keeping whichever of over 100 local disturbances lowered it, and r²SCAN+rVV10 relaxed it to zero stress. This record uses 2 of them.", "check_against_measurements": "This film and charge haven't been checked. In the method's main check, which it missed, singly charged ions' barriers in SiO₂ and As₂Se₃ were about a quarter too low. Six looser comparisons were from 56% too low to 31% too high, and four disputed or doubtful measurements were missed by factors of 2 to 9.", "known_errors": "Cells' barriers scatter by a median 21% of their mean. A missed chain leaves a barrier too high, and a missed site too low. Searched twice as hard from another seed, 11 barriers under 2.8 eV moved by a mean of 7% (37% at worst). Higher ones are usually too high: 11 moved by a mean of 12% (39% at worst), mostly downwards. The RPA, at r²SCAN's structures, differed from 113 full shells' barriers by a mean of 4%, and VASP's r²SCAN from 14 barriers by 1%. In cells four times as large, 9 barriers at charge +1 moved by a mean of 1.4%, and 3 other saddles weren't found again. Real films have rarer and deeper traps, and other defects, than a few small cells do.", "film_alone": {"atoms_in_a_cell": {"Ga": 42, "O": 63}, "density_g_per_cm3": 5.33, "r²SCAN_permittivity_at_Γ_as_a_median_of_three_cells": {"static": 11.27, "optical": 3.47}, "gap_at_Γ_eV": {"r²SCAN": 2.6, "r²SCAN+rVV10": 2.55, "PBEsol": 1.95, "HSE06": 3.78, "DD-PBE0": 4.93}}, "definitions": "A cell's barrier is the highest top on the lowest chain of hops found that takes the guest from its lowest site to a site at least 10 Å away, and counts from the lowest site. The search, in r²SCAN, pulled the guest from the low sites in many directions, ran elastic bands between some of them, converged the saddles that mattered, and relaxed to both sides of each. The other methods were run only at the first site and r²SCAN's one or two highest tops, so they can miss their own highest. It's that atom's own barrier, with no field and no other defect. The charge is the whole cell's, and the barrier has no correction for its images. The film's strain energy is that of its atoms as they stand, with the guest taken away, over the untouched film. Its lasting change compares the last site with the first, each emptied and relaxed. Two of the film's atoms count as bonded up to 0.33 Å over their covalent radii's sum, unless both are Si, Ge, B or P and they share two or more N, O or C neighbours. A bond is listed as broken or made only if their distance also changes by over 0.5 Å, and a metal's contacts with metals, Si or Ge aren't listed.", "this_charge's_mean_energy_over_the_stablest_at_mid-gap_eV": {"r²SCAN": 0.0, "HSE06": 0.0}, "methods_spread_percent_of_r²SCAN's": 6, "methods_agree_on_the_cells'_order": true, "rates": {"about": "log₁₀ of the rate a second of such a move, from each method's mean barrier, with an assumed prefactor of 10¹³ a second, no field, and the film and the charge unchanged. An error of 0.2 eV is 1.5 powers of ten at 400 °C.", "100 °C": {"r²SCAN": -26.6, "r²SCAN+rVV10": -26.7, "PBEsol": -24.4, "HSE06": -26.4, "DD-PBE0": -27.0, "r²SCAN's_slowest_and_fastest_cells": [-30.3, -22.7]}, "400 °C": {"r²SCAN": -8.9, "r²SCAN+rVV10": -9.0, "PBEsol": -7.7, "HSE06": -8.9, "DD-PBE0": -9.2, "r²SCAN's_slowest_and_fastest_cells": [-11.0, -6.8]}}, "by_cell": {"cell 1": {"search": "10 paths that a learned potential proposed, 581 pulls and 16 bands met 223 sites and 77 converged saddles, in 21,754 force calls, of which the last 9,565 gained little or nothing.", "r²SCAN": {"lowest_site": {"film's_bonds_changed": {"broken": {"Ga–O": 7}, "made": {"Ga–O": 5}}, "guest's_Bader_charge_e": 1.98, "cell's_moment_μB": 0, "film's_strain_energy_eV": 4.46, "atoms_within_3.6_Å_of_the_guest_xyz": "O 0.17 -2.08 0.18; O 0.39 -0.35 -2.05; O -0.31 1.94 -0.80; O 2.04 -0.42 0.58; O -1.74 0.47 1.24; O -2.28 -1.39 -0.73; Ga 2.02 -2.17 -0.30; Ga 0.22 1.38 -2.81; Ga -3.19 -0.07 0.18; Ga -1.41 -2.90 0.37; O 2.19 2.51 0.47; Ga -2.00 2.69 -0.32; Ga -1.47 0.46 3.02; Ga -0.20 -1.84 -2.98; O 0.32 0.95 3.37; Ga 0.60 3.49 0.17; Ga 3.35 1.10 0.67"}, "highest_top": {"distance_from_the_lowest_site_Å": 7.5, "film's_bonds_changed_since_then": {"broken": {"Ga–O": 5}, "made": {"Ga–O": 4}}, "guest's_Bader_charge_e": 1.91, "cell's_moment_μB": 0, "film's_strain_energy_eV": 6.04, "atoms_within_3.6_Å_of_the_guest_xyz": "O 0.18 1.32 1.44; O -0.77 -0.97 -1.53; O 0.85 -1.66 1.08; O 2.31 0.34 0.04; O -0.85 1.63 -1.62; Ga 2.49 -1.54 0.16; Ga 2.00 2.19 0.77; O -1.87 -2.40 0.46; Ga 0.68 -0.79 2.90; Ga -0.66 0.37 -3.05; Ga -0.87 2.84 1.14; O -1.04 -1.25 2.81; O 2.08 -2.01 -1.59; Ga 0.36 -2.36 -2.32; Ga -2.72 1.58 -1.21; Ga -2.50 -1.96 -1.19; Ga -0.17 -3.26 0.91; O -3.37 -0.11 -0.77"}, "hops": [{"top_eV": 2.84, "top_is": "the highest point of a pull or a band, as no saddle converged", "neighbours_at_the_top_Å": "O 2.06, O 2.07, O 2.09, O 2.13", "next_site_eV": 0.7, "neighbours_there_Å": "O 2.12, O 2.20, O 2.20, O 2.25, O 2.30, O 2.42", "guest_moves_Å": 1.9, "film's_largest_move_Å": 1.7, "lesser_sites_passed": 4}, {"top_eV": 2.66, "top_is": "the highest point of a pull or a band, as no saddle converged", "next_site_eV": 1.41, "neighbours_there_Å": "O 2.09, O 2.12, O 2.13, O 2.24, O 2.30", "guest_moves_Å": 3.9, "film's_largest_move_Å": 1.4, "lesser_sites_passed": 3}, {"top_eV": 1.93, "neighbours_at_the_top_Å": "O 2.04, O 2.19, O 2.23, O 2.24, O 2.65", "next_site_eV": 1.18, "neighbours_there_Å": "O 2.05, O 2.24, O 2.27, O 2.29, O 2.34, O 2.56", "guest_moves_Å": 0.8, "film's_largest_move_Å": 0.9, "lesser_sites_passed": 1}, {"top_eV": 2.59, "neighbours_at_the_top_Å": "O 2.02, O 2.03, O 2.16", "next_site_eV": 1.67, "neighbours_there_Å": "O 2.12, O 2.18, O 2.22, O 2.29, O 2.29, O 2.66", "guest_moves_Å": 2.4, "film's_largest_move_Å": 1.1, "lesser_sites_passed": 1}, {"top_eV": 3.21, "next_site_eV": 1.69, "guest_moves_Å": 3.6, "film's_largest_move_Å": 1.9, "lesser_sites_passed": 6}, {"top_eV": 3.09, "next_site_eV": 1.93, "guest_moves_Å": 3.0, "film's_largest_move_Å": 0.6}], "film's_bonds_changed_at_the_end": {"broken": {"Ga–O": 7}, "made": {"Ga–O": 3}}, "lasting_change_in_the_film_eV": 0.41}}}, "run_times": ["further relaxations at one charge, in r²SCAN at the searches' cutoff, in our DFT code, 2 runs (106 atoms): 1,070 to 1,171 s each on 8 vCPUs (Intel Xeon).", "a stretch of the search for hops, in r²SCAN at the searches' cutoff, in our DFT code, 7 runs (106 atoms): 3,459 to 7,603 s each on 16 vCPUs (AMD EPYC, AMD EPYC 9755, Intel Xeon).", "searches for saddles and their ends with a learned potential, and not DFT, 6 runs (106 atoms): 226 to 583 s each on one shared H100.", "saddles from proposed paths, in r²SCAN at the searches' cutoff, in our DFT code, 2 runs (106 atoms): 3,043 to 7,702 s each on 8 vCPUs (AMD EPYC, Intel Xeon).", "a stretch of the search for hops, in r²SCAN at the searches' cutoff, in our DFT code, 4 runs (106 atoms): 300 to 2,189 s each on one H100.", "single points in r²SCAN, with the search for lower states, in our DFT code, 9 runs (105 to 106 atoms): 123 to 542 s each on 8 vCPUs (AMD EPYC 9755).", "single points in r²SCAN, then r²SCAN+rVV10, then PBEsol, with the search for lower states, in our DFT code, 6 runs (106 atoms): 81 to 117 s each on 8 vCPUs (AMD EPYC 9755).", "single points in HSE06, then DD-PBE0, with the search for lower states, in our DFT code, 6 runs (106 atoms): 14 s each on one H100.", "relaxations of the film with the guest taken out, in r²SCAN at the searches' cutoff, in our DFT code, 3 runs (105 atoms): 235 to 547 s each on 4 vCPUs (AMD EPYC, AMD EPYC 9755).", "saddles from proposed paths, in r²SCAN at the searches' cutoff, in our DFT code (106 atoms): 68 s on one H100."]}